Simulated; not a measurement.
{"material": "amorphous SiO₂/largely crystalline HfO₂ with an oxide layer of 50% In and 50% Nd", "family": "dipole layers between amorphous silica and largely crystalline hafnia", "design": {"dopant": "Nd", "codopant": "In", "share": 50}, "added_cations_1e14_per_cm2": {"In": 3.63, "Nd": 3.63}, "method": "Learned potentials made this structure. NEP89 quenched the two films, and PET-MAD relaxed them, and then, with every mass set to 25 u, melted the middle of the stack at 5000 K, held it at 3200 K for 4.5 ps, cooled it to 1400 K in 9 ps and then to 100 K, and relaxed it. r²SCAN in our DFT code at 500 eV (PAW, Γ point, dipole correction) then relaxed it for up to 12 steps, towards 0.12 eV/Å. Atoms tagged 0 stayed where the potentials put them, and those tagged 2 moved as one body. The undoped stacks' and crystalline oxides' values were calculated beforehand in our DFT code, with the same PAW files. A threshold shift is the vacuum step of a blank, which is the same stack with a layer of HfO₂, less this stack's. The learned potential is poor for open 4f shells, so it melted La in place of Nd, and only the DFT relaxation tells the two apart. There Nd is trivalent, with its 4f electrons held in the core, so their levels are left out of the gap.", "check_against_measurements": "This method missed its check: for six elements, differences between mean shifts were 0.32 V off, where 0.25 was allowed and predicting no change gives 0.44. That supports a large change's direction, and not its size. The other quantities are unchecked. No measured shift was compared for In. No measured shift was compared for Nd.", "limits": "There is no silicon channel, gate metal or fixed charge, and the layer was put at the interface by hand. The potentials have no explicit long-range electrostatics. PET-MAD's energies favour large dipoles more than r²SCAN's do, so it probably exaggerates differences between layers. The slab's free faces can set its gap. The melt's height is fixed by an assumed volume for each oxide, which the added thickness mostly repeats.", "note": "This is one small glass. Its step scatters from glass to glass by 0.6 to 1.2 V, depending on the layer, so only the mean of many is a prediction. A state's shares are as our DFT code divides it among the atoms, and another division would give other shares.", "caution": "Some of these results are doubtful; see the notes after them.", "zero_of_the_shifts": "The blank only adds HfO₂ to HfO₂, which should shift nothing, yet its vacuum step lies 0.26 ± 0.05 V from that of the stack with no layer, for an unknown cause. So the zero of these shifts is unsure by about that much, and those from the blank were mostly more negative than the measured ones.", "threshold_shift_of_all_cells_V": {"mean": -0.443, "standard_error": 0.072, "cells": 127, "mean_from_the_stack_with_no_layer": -0.181}, "r2SCAN": {"vacuum_step_hafnia_less_silica_eV": -1.83, "slab_gap_eV": 3.43, "highest_filled_state_shares": {"O": 0.94, "Si": 0.0, "Hf": 0.03, "In": 0.03, "Nd": 0.0}, "lowest_empty_state_shares": {"O": 0.55, "Si": 0.03, "Hf": 0.04, "In": 0.34, "Nd": 0.04}, "threshold_shift_V": 0.601, "largest_force_left_eV_per_angstrom": 0.108, "dopants": {"In": {"effective_coordination_number": 4.7, "oxygen_bond_angstrom": 2.127, "share_of_its_oxygens_on_Si": 0.5, "share_of_its_oxygens_on_Hf": 0.72}, "Nd": {"effective_coordination_number": 5.53, "oxygen_bond_angstrom": 2.402, "share_of_its_oxygens_on_Si": 0.76, "share_of_its_oxygens_on_Hf": 0.43}}, "Si_O_Si_bridges": 35, "oxygens_on_one_Si": 26, "O_O_bonds": 0}, "structure_from_the_learned_potentials": {"cell_angstrom": [10.5, 10.5, 29.0], "elements": "O Si O O Si Si O O O O O Si O Si O Si O O Si O O O O Si Si O Si O Si O Si O O O Si Si O O Si O O O Si O Si O Si Si Si O O O Si Si O O O Si O O O O O O O Si O O O O O O O O O Hf Hf O O O O O O O O Hf O O O O O O O Hf O O O O O O Hf Hf O O O O Hf O Hf Hf O O O Hf Hf O O O O Hf O O O Hf O Hf O O O Hf Hf Hf O Hf O Hf O Hf Hf Hf Hf O O Hf In In Nd O O Nd O O O O O O O Nd O In O In Nd O", "tags": "10000011001001100010110110111100101010111001000100110000111000100000101021221112222212211222121221111221111112211112122111212222222222111122111111111111111111111111", "positions_angstrom": [[8.375, 9.425, 9.542], [5.124, 1.172, 6.117], [5.323, 3.706, 8.455], [8.865, 1.651, 5.82], [7.66, 2.62, 6.339], [10.136, 1.412, 6.79], [9.328, 6.823, 15.3], [3.946, 0.522, 10.238], [8.237, 4.099, 6.087], [4.528, 6.225, 8.461], [9.787, 0.781, 15.202], [8.641, 9.618, 7.947], [7.549, 8.554, 5.096], [7.24, 3.006, 11.069], [7.004, 2.44, 12.531], [0.167, 6.698, 8.481], [8.772, 8.165, 7.245], [3.753, 8.69, 8.922], [3.027, 10.098, 9.326], [9.89, 0.076, 7.669], [0.692, 3.61, 10.244], [7.71, 6.579, 17.135], [0.75, 8.021, 7.685], [3.925, 6.598, 16.972], [8.276, 0.272, 15.44], [2.434, 0.303, 7.981], [7.298, 8.665, 10.493], [8.115, 7.894, 11.727], [0.792, 0.332, 11.093], [3.608, 4.538, 10.058], [5.025, 7.752, 8.506], [9.002, 6.321, 5.277], [6.323, 1.889, 10.179], [10.246, 2.674, 7.819], [1.89, 3.473, 15.531], [6.013, 2.256, 8.652], [6.78, 7.032, 14.539], [3.163, 4.462, 7.058], [10.084, 2.682, 9.549], [1.535, 1.429, 12.071], [8.652, 3.142, 10.272], [3.552, 1.296, 5.737], [1.809, 5.321, 6.756], [3.261, 7.202, 15.622], [9.44, 5.14, 6.305], [1.423, 5.681, 8.309], [2.34, 0.419, 6.371], [4.762, 4.556, 11.288], [8.935, 7.883, 5.637], [7.305, 10.165, 7.223], [1.698, 9.782, 10.259], [6.345, 4.39, 10.885], [4.047, 4.688, 8.45], [1.264, 8.144, 6.136], [5.156, 1.198, 7.755], [0.493, 4.634, 6.035], [6.275, 7.825, 9.56], [7.821, 6.192, 15.509], [0.117, 9.892, 12.302], [9.471, 5.82, 7.783], [0.996, 1.225, 5.966], [10.416, 8.448, 5.232], [4.902, 5.345, 16.733], [2.024, 6.709, 5.889], [6.22, 2.295, 5.627], [6.49, 9.203, 6.175], [7.465, 2.416, 7.943], [5.609, 8.139, 7.03], [10.364, 7.04, 9.998], [2.268, 9.375, 5.849], [10.301, 1.141, 10.106], [5.518, 10.246, 5.44], [4.386, 5.028, 23.854], [2.633, 3.927, 19.083], [6.871, 10.277, 22.087], [8.346, 3.278, 23.474], [9.281, 8.007, 17.091], [8.577, 8.511, 19.044], [7.179, 1.268, 16.09], [1.621, 3.274, 22.088], [4.388, 8.526, 23.851], [6.868, 3.278, 22.091], [9.593, 3.286, 21.886], [4.389, 1.527, 23.851], [3.025, 8.512, 19.935], [5.756, 5.028, 22.381], [4.346, 10.279, 21.894], [2.705, 10.12, 18.013], [5.379, 3.042, 18.093], [1.621, 6.774, 22.09], [1.946, 1.522, 23.901], [9.641, 1.53, 23.84], [6.372, 9.575, 11.473], [0.507, 5.025, 22.373], [0.14, 3.149, 18.241], [7.2, 8.529, 23.902], [1.945, 5.022, 23.903], [5.587, 8.582, 20.269], [5.326, 0.055, 17.964], [0.214, 1.499, 20.208], [0.836, 0.833, 13.99], [0.51, 8.523, 22.371], [4.342, 6.78, 21.896], [3.02, 1.46, 19.717], [8.189, 1.2, 19.482], [0.866, 6.513, 13.073], [6.737, 1.549, 18.045], [0.769, 8.28, 16.51], [6.746, 8.697, 13.349], [0.511, 1.524, 22.37], [7.201, 1.526, 23.901], [0.22, 10.265, 18.246], [5.527, 1.472, 20.237], [9.467, 10.196, 19.816], [4.299, 3.169, 19.772], [1.946, 8.526, 23.902], [5.125, 9.616, 13.905], [6.87, 6.777, 22.092], [1.623, 10.275, 22.085], [1.141, 4.933, 18.394], [7.871, 10.081, 14.016], [8.294, 9.533, 16.486], [9.639, 5.03, 23.847], [9.209, 3.2, 19.663], [9.641, 8.526, 23.842], [8.347, 6.776, 23.475], [4.341, 3.283, 21.896], [9.594, 6.778, 21.886], [7.199, 5.027, 23.904], [3.091, 3.273, 23.48], [8.347, 10.276, 23.472], [5.758, 1.527, 22.38], [9.597, 10.278, 21.886], [3.093, 10.274, 23.477], [0.056, 6.772, 18.351], [1.495, 8.522, 18.568], [7.968, 3.204, 18.044], [4.425, 7.09, 19.764], [3.093, 6.773, 23.48], [5.759, 8.528, 22.379], [4.259, 10.293, 19.642], [7.983, 4.984, 19.75], [0.153, 4.899, 20.199], [1.47, 1.475, 18.424], [1.14, 6.751, 15.108], [9.107, 6.65, 19.905], [5.294, 4.672, 14.318], [1.219, 4.855, 16.226], [2.725, 6.483, 18.178], [4.059, 9.689, 16.002], [0.989, 2.863, 14.277], [4.204, 3.259, 12.152], [2.392, 0.052, 14.707], [0.392, 8.638, 20.279], [5.173, 5.137, 19.998], [4.595, 5.767, 12.321], [2.093, 2.323, 16.663], [1.817, 3.983, 12.093], [7.386, 4.669, 15.398], [10.274, 7.791, 11.851], [4.803, 7.718, 17.774], [6.666, 4.833, 17.983], [4.992, 0.963, 12.143], [3.167, 4.017, 14.715]]}, "structure_after_r2SCAN": {"cell_angstrom": [10.5, 10.5, 29.0], "elements": "O Si O O Si Si O O O O O Si O Si O Si O O Si O O O O Si Si O Si O Si O Si O O O Si Si O O Si O O O Si O Si O Si Si Si O O O Si Si O O O Si O O O O O O O Si O O O O O O O O O Hf Hf O O O O O O O O Hf O O O O O O O Hf O O O O O O Hf Hf O O O O Hf O Hf Hf O O O Hf Hf O O O O Hf O O O Hf O Hf O O O Hf Hf Hf O Hf O Hf O Hf Hf Hf Hf O O Hf In In Nd O O Nd O O O O O O O Nd O In O In Nd O", "tags": "10000011001001100010110110111100101010111001000100110000111000100000101021221112222212211222121221111221111112211112122111212222222222111122111111111111111111111111", "positions_angstrom": [[8.392, 9.437, 9.541], [5.124, 1.172, 6.117], [5.323, 3.706, 8.455], [8.865, 1.651, 5.82], [7.66, 2.62, 6.339], [10.136, 1.412, 6.79], [9.029, 6.941, 14.986], [3.901, 0.541, 10.235], [8.237, 4.099, 6.087], [4.528, 6.225, 8.461], [9.523, 0.89, 14.971], [8.641, 9.618, 7.947], [7.549, 8.554, 5.096], [7.248, 2.998, 11.06], [7.019, 2.4, 12.511], [0.167, 6.698, 8.481], [8.772, 8.165, 7.245], [3.753, 8.69, 8.922], [3.017, 10.092, 9.321], [9.89, 0.076, 7.669], [0.667, 3.637, 10.201], [7.463, 6.713, 16.872], [0.75, 8.021, 7.685], [3.713, 6.622, 16.632], [8.06, 0.318, 15.304], [2.434, 0.303, 7.981], [7.289, 8.679, 10.445], [8.028, 7.858, 11.681], [0.763, 0.331, 11.016], [3.587, 4.5, 10.04], [5.025, 7.752, 8.506], [9.002, 6.321, 5.277], [6.318, 1.886, 10.175], [10.246, 2.674, 7.819], [1.695, 3.519, 15.276], [6.013, 2.256, 8.652], [6.438, 6.893, 14.301], [3.163, 4.462, 7.058], [10.074, 2.701, 9.526], [1.513, 1.426, 11.984], [8.642, 3.148, 10.258], [3.552, 1.296, 5.737], [1.809, 5.321, 6.756], [3.09, 7.263, 15.284], [9.44, 5.14, 6.305], [1.423, 5.681, 8.309], [2.34, 0.419, 6.371], [4.756, 4.545, 11.237], [8.935, 7.883, 5.637], [7.305, 10.165, 7.223], [1.668, 9.758, 10.221], [6.345, 4.38, 10.886], [4.047, 4.688, 8.45], [1.264, 8.144, 6.136], [5.156, 1.198, 7.755], [0.493, 4.634, 6.035], [6.273, 7.815, 9.545], [7.583, 6.24, 15.287], [0.022, 9.919, 12.215], [9.471, 5.82, 7.783], [0.996, 1.225, 5.966], [10.416, 8.448, 5.232], [4.656, 5.339, 16.438], [2.024, 6.709, 5.889], [6.22, 2.295, 5.627], [6.49, 9.203, 6.175], [7.465, 2.416, 7.943], [5.609, 8.139, 7.03], [10.295, 7.066, 9.964], [2.268, 9.375, 5.849], [10.272, 1.152, 10.054], [5.518, 10.246, 5.44], [4.151, 4.996, 23.483], [2.508, 4.146, 18.863], [6.635, 10.245, 21.715], [8.11, 3.245, 23.102], [9.05, 8.122, 16.796], [8.327, 8.455, 18.792], [6.817, 1.28, 15.679], [1.386, 3.242, 21.716], [4.153, 8.494, 23.48], [6.632, 3.246, 21.72], [9.358, 3.254, 21.515], [4.154, 1.495, 23.48], [2.822, 8.46, 19.604], [5.52, 4.996, 22.01], [4.111, 10.247, 21.523], [2.496, 10.087, 17.707], [5.24, 3.004, 17.741], [1.386, 6.742, 21.719], [1.711, 1.49, 23.53], [9.405, 1.497, 23.468], [6.37, 9.634, 11.387], [0.272, 4.992, 22.002], [0.011, 3.136, 17.93], [6.965, 8.496, 23.531], [1.71, 4.99, 23.532], [5.371, 8.553, 19.901], [5.087, 0.015, 17.608], [0.01, 1.445, 19.833], [0.646, 0.852, 13.834], [0.275, 8.491, 21.999], [4.107, 6.747, 21.524], [2.813, 1.512, 19.298], [7.957, 1.178, 19.241], [0.762, 6.417, 12.885], [6.55, 1.448, 17.727], [0.524, 8.314, 16.162], [6.558, 8.608, 13.197], [0.276, 1.491, 21.999], [6.966, 1.494, 23.53], [0.011, 10.187, 17.904], [5.3, 1.43, 19.862], [9.225, 10.151, 19.456], [4.117, 3.193, 19.403], [1.711, 8.493, 23.53], [5.014, 9.678, 13.716], [6.634, 6.745, 21.72], [1.388, 10.242, 21.714], [0.944, 4.947, 18.101], [7.79, 9.724, 14.11], [8.14, 9.895, 16.663], [9.404, 4.997, 23.476], [9.022, 3.108, 19.286], [9.406, 8.494, 23.471], [8.111, 6.743, 23.103], [4.106, 3.25, 21.525], [9.358, 6.746, 21.514], [6.964, 4.995, 23.533], [2.856, 3.241, 23.109], [8.112, 10.243, 23.1], [5.523, 1.494, 22.008], [9.361, 10.246, 21.514], [2.858, 10.241, 23.106], [-0.203, 6.796, 17.986], [1.292, 8.478, 18.249], [7.856, 3.03, 17.636], [4.24, 7.051, 19.409], [2.858, 6.741, 23.109], [5.524, 8.495, 22.008], [4.023, 10.277, 19.288], [7.795, 4.872, 19.286], [-0.088, 4.903, 19.856], [1.251, 1.397, 18.054], [0.976, 6.762, 14.874], [8.84, 6.578, 19.537], [5.125, 4.649, 14.158], [0.995, 4.875, 15.96], [2.475, 6.535, 17.784], [3.872, 9.63, 15.74], [0.789, 2.904, 14.046], [4.243, 3.254, 12.144], [2.15, 0.067, 14.632], [0.182, 8.62, 19.929], [5.027, 5.114, 19.715], [4.556, 5.782, 12.23], [1.95, 2.376, 16.396], [1.826, 3.929, 12.028], [7.208, 4.68, 15.33], [10.177, 7.798, 11.8], [4.583, 7.747, 17.42], [6.566, 4.711, 17.521], [5.041, 0.976, 12.067], [2.948, 4.094, 14.446]]}, "notes_on_the_results": {"known_limit": "Where our DFT code holds a lanthanide's 4f shell in the core, it uses pslibrary's PAW files with an added f projector. That projector was set by agreement with VASP, so a repeat in VASP isn't wholly independent. "}, "run_times": ["melt and quench of 2 cells with the learned potential PET-MAD, 64 runs (164 atoms): 2,757 to 4,960 s each on 4 vCPUs (AMD EPYC, Intel Xeon).", "r²SCAN relaxation in our DFT code, 127 runs (164 atoms): 118 to 1,465 s each on 16 vCPUs (AMD EPYC, Intel Xeon).", "HSE06 single point in our DFT code, 4 runs (164 atoms): 840 to 1,235 s each on 16 vCPUs (Intel Xeon)."]}